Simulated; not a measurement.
{"formula": "MgHfCl6", "space_group": "P-31c", "property": "electric field gradients and quadrupole couplings", "method": {"name": "r²SCAN+rVV10", "program": "dft", "known_error": "In our tests on 74 crystals, 83 quadrupole couplings of various elements lay typically 10% from the measured ones, and within 25% four times in five, though small ones can be far off."}, "notes": ["The gradients are for atoms at rest. Vzz is the tensor's principal value of largest size. A coupling is the size of eQVzz/h, for the isotope's tabulated quadrupole moment Q (Stone, IAEA, INDC(NDS)-0833, 2021).", "Spin–orbit coupling is left out, which can move the gradients at and beside Hf. In our tests it moved some heavy elements' by next to nothing, and Bi's in Bi₂Se₃ by over half.", "The remaining notes are on the crystal's structure and ground state.", "The gap of a halide in r²SCAN+rVV10 is typically 25 to 35% too narrow, by our tests."], "structure": {"cell": {"a": 6.299, "c": 11.703}, "sites": [["Mg", "2a", 0, 0, 0.25], ["Hf", "2c", "1/3", "2/3", 0.25], ["Cl", "12i", 0.0238, 0.3383, 0.1298]], "relaxed_in": "r²SCAN+rVV10", "starting_structure": "a calculated one, made by putting other elements into a structure from the Materials Project or the Crystallography Open Database and relaxing it with the learned potential PET-OMat"}, "values": {"sites": {"Mg": {"Vzz_1e21_V_per_m2": 0.029, "asymmetry": 0.0, "isotope": "25Mg", "quadrupole_coupling_size_MHz": 0.141, "highest_NQR_line_MHz": 0.042}, "Hf": {"Vzz_1e21_V_per_m2": 1.26, "asymmetry": 0.0, "isotope": "177Hf", "quadrupole_coupling_size_MHz": 103, "highest_NQR_line_MHz": 22.0}, "Cl": {"Vzz_1e21_V_per_m2": -5.6, "asymmetry": 0.79, "Vzz_axis": "at 89° to its shortest bond (to Hf)", "isotope": "35Cl", "quadrupole_coupling_size_MHz": 11.1, "highest_NQR_line_MHz": 6.09}}}, "ground_state": {"method": "r²SCAN+rVV10", "program": "dft", "energy_above_hull_meV_per_atom": 0, "magnetic_order": "none"}, "notes_on_the_results": {"notes": ["By Löwdin's projections, Cl's p orbital along the axis of Vzz holds 1.88 electrons, and the two across it 1.81 each on average. These counts move charge from anions to cations, so they compare only between sites with like neighbours, and to about 0.03 electron. In our tests an imbalance of under 0.2 electron followed the gradient poorly."]}, "run_times": {"this_property": ["r²SCAN+rVV10 single point with electric field gradients (16 atoms, 144 k-points): 12 s on 16 vCPUs (Intel Xeon).", "r²SCAN+rVV10 single point (16 atoms, 144 k-points): 14 s on 16 vCPUs (Intel Xeon).", "Together these used 6.9 vCPU-minutes."]}}